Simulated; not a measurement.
{"fragment": "chd", "formula": "C6H8", "covered_by": "(EtCp)*, 3 in the cell, or 1.9 a nm²", "abbreviations": {"EtCp": "ethylcyclopentadienyl, C7H9", "chd": "1,3-cyclohexadiene, C6H8"}, "face": "Ru(0001)", "about": "Part of a network of reactions for the thermal atomic layer deposition of Ru on itself. The slab was cut from the crystal at rev-vdW-DF2's lattice (a = 2.711, c = 4.276 Å), and is 6.4 Å thick, with its lowest 50% of atoms held. In rev-vdW-DF2's tests of this slab with Cl, CO and an adatom, a finer k-mesh than the energies' moved an energy of adsorption by up to 0.01 eV (0.5%), a wider cell (where the site was the same) by 0.01 eV (0.6%), and more held layers by 0.07 eV (3.3%), where the percentages are of those energies' mean size.", "method": "Plane-wave PAW DFT in our DFT code. rev-vdW-DF2 made the structures and vibrations, from starts that learned potentials proposed, and r²SCAN+rVV10, optB88-vdW and RPBE are single points on those structures. optB88-vdW is close kin to rev-vdW-DF2, so their agreement shows little. RPBE has no dispersion, so it binds large fragments too weakly, to the slab and to each other. A star marks what is adsorbed. Energies are electronic, with no zero-point energy unless they say so. PET-MAD ran with D3 dispersion. The slab is Ru100, with its lowest 50 atoms held, in a cell of 1.59 nm² by 25 Å, with a dipole correction. Its k-mesh is 2×2 shifted for structures and 3×3 shifted for energies, which are extrapolated from a Gaussian smearing of 0.2 eV. Each energy had a search for lower electronic states. rev-vdW-DF2's also tested for a magnet, and the other methods have spin only where it found one. In a bond or a structure the slab's atoms are marked (s) and the layer's (l), and z is from the slab's highest atom under the layer alone. Atoms count as bonded within 1.22 times the sum of their covalent radii plus 0.1 Å, and hollows of different stacking aren't told apart. Wavenumbers are with the slab held still, so by the reduced mass the stretch of a bond to one of its atoms is too low, by up to about half where that atom is much the lighter. The layer is held still too, so the stretch of a heavy atom's bond to one of its light atoms can be several times too low. The layer's copies are spectators, and whatever the equation names is added to them. Every structure has that same count, which stay whole on the slab but are arranged anew, and its energy is taken against the layer alone, as its own search arranged it, which needn't be the lowest way. What is added can squeeze the spectators into the rest of a small cell, which can cost more than on a wide face at this coverage. Only a metal atom that is added, bare or in a complex, may bond to spectators, and not if one of its ligands is their like. Any other bond to one counts as another species, and so as another step. Whether such a layer would form, or last at a process's temperature, isn't tested here.", "the_layer_alone_in_rev-vdW-DF2": {"copies_by_their_bonds": {"C to 1 Ru (×4); C to 2 Ru": 2, "C to 1 Ru (×5)": 1}}, "known_errors": ["Against 9 binding energies of H, O and small molecules on Ru, Rh and Ir, derived from measurements, the mean absolute error was 0.33 eV (29% of the mean size) in rev-vdW-DF2, 0.49 (43%) in r²SCAN+rVV10, 0.33 (29%) in optB88-vdW and 0.29 (25%) in RPBE. In rev-vdW-DF2, all of them were too strong. RPBE's error is mostly that of NH₃ and two alkanes, which it binds too weakly or not at all. In rev-vdW-DF2, 7 differences between them of over 0.2 eV (0.61 on average) were 25% off, and 100% had the right sign. So rev-vdW-DF2 missed our pass mark (0.2 eV and 25%, with differences under 50% off and 85% right in sign). Trends between faces are barely tested. No measured case had a halogen, a precursor or a large ligand, or was on Mo or a compound.", "That check is of clean faces. Among spectators only two values were checked, water's binding among O on Ru and CO's barrier to burning among O on Rh (with 0.44 of a layer, against the measured 0.5), and the mean absolute error was 0.18 eV (20% of the mean size) in rev-vdW-DF2, 0.33 (37%) in r²SCAN+rVV10, 0.18 (21%) in optB88-vdW and 0.27 (30%) in RPBE. These are too few for a pass.", "A lower arrangement may exist. A fragment that is no step's reactant has seldom had such a start.", "Of 161 random states and tops on covered faces, a search twice as long from another seed found one lower by over 0.1 eV for 29 (18%), by 1.12 eV at most, and only a higher one for 25. It found one for 1 of the 2 that had none.", "In 14 random cases with no spin in the narrower cells, VASP's r²SCAN+rVV10 gave the saddles' heights over their two ends within 0.008 eV of this program's on average (1.0% of their mean size), and 0.04 eV at worst."], "search": "The learned potential PET-MAD relaxed 73 starts, and then 48 changes to the lowest. Some were set aside, as it broke up (3 starts). Another learned potential relaxed the lowest again. DFT relaxed 4 of the proposed structures.", "reaction": "chd(g) → chd*", "its_energy_eV": {"covered": {"rev-vdW-DF2": -2.12, "r²SCAN+rVV10": -2.45, "optB88-vdW": -2.06, "RPBE": -0.14, "range": "2.31 eV, 136% of their mean size (0.39 eV without RPBE)", "signs": "agree"}, "clean": {"rev-vdW-DF2": -2.48, "r²SCAN+rVV10": -2.89, "optB88-vdW": -2.29, "RPBE": -0.72}}, "rise_from_the_clean_face_eV": {"rev-vdW-DF2": 0.35, "r²SCAN+rVV10": 0.44, "optB88-vdW": 0.22, "RPBE": 0.58, "range": "0.36 eV, 91% of their mean size (0.22 eV without RPBE)", "signs": "agree"}, "in_rev-vdW-DF2": {"bonded": "C to 1 Ru (×3); C to 2 Ru; H to 1 Ru", "bonded_on_the_clean_face": "C to 1 Ru (×3); C to 2 Ru; H to 1 Ru", "bonds_to_the_slab_Å": {"C1–Ru(s)": [2.18], "C3–Ru(s)": [2.38, 2.54], "C5–Ru(s)": [2.17], "H12–Ru(s)": [1.92], "C13–Ru(s)": [2.25]}, "own_bonds_Å": {"C1–C3": 1.46, "C3–C5": 1.45, "C5–C7": 1.51, "C7–C10": 1.53, "C10–H12": 1.15, "C1–C13": 1.43, "C10–C13": 1.52}, "bader_charge_e": -0.45, "bader_charges_e": {"C1": -0.11, "C3": -0.16, "C5": -0.11, "C7": 0.06, "C10": 0.01, "C13": -0.13}, "work_function_eV": {"the_layer_alone": 3.76, "with_it": 3.51}, "wavenumbers_cm-1": "88 97 122 206 245 292 378 408 502 521 550 704 733 759 811 829 844 880 918 973 980 1053 1081 1098 1133 1188 1234 1283 1308 1348 1357 1384 1409 1500 2373 2854 2896 2901 2918 3001 3015 3035", "to_the_nearest_spectators_Å": ["H6–H(l) 2.10", "H2–H(l) 2.22", "H14–H(l) 2.30"], "structure_Å": "C1 0.00 0.00 2.08; H2 1.01 -0.25 2.42; C3 -0.36 1.41 1.95; H4 0.43 2.15 2.14; C5 -1.74 1.81 2.17; H6 -1.87 2.86 2.48; C7 -2.60 0.85 2.95; H8 -3.67 1.13 2.87; H9 -2.32 0.93 4.02; C10 -2.44 -0.61 2.52; H11 -2.77 -1.28 3.33; H12 -3.26 -0.87 1.76; C13 -1.03 -1.00 2.12; H14 -0.71 -1.99 2.47; Ru(s) -0.33 -0.62 0.02; Ru(s) -1.66 1.79 0.00; Ru(s) 1.02 1.78 -0.14; Ru(s) -3.04 -0.58 -0.13; H(l) -0.50 4.44 2.32; H(l) 2.69 1.20 2.50; H(l) 1.41 -2.86 2.29"}, "notes": ["Some of the clean face's values are from a cell of another width."], "run_times": ["a search for a fragment's layers with the learned potential PET-MAD (244 atoms): 4,527 s on 16 vCPUs (AMD EPYC).", "anneals by molecular dynamics, and relaxations with a learned potential, and not DFT (148 atoms): 138 s on one shared H100.", "relaxations with a learned potential, and not DFT, 2 runs (148 to 162 atoms): 2 s each on one shared H100.", "rev-vdW-DF2 relaxation of a slab in our DFT code, 8 runs (148 to 162 atoms): 475 to 1,186 s each on 16 vCPUs (AMD EPYC, Intel Xeon).", "rev-vdW-DF2 single point on a slab in our DFT code, with a search for lower electronic states, 5 runs (148 to 162 atoms): 71 to 2,403 s each on 16 vCPUs (AMD EPYC, Intel Xeon).", "a search for a fragment's poses with the learned potential PET-MAD (114 atoms): 1,292 s on 16 vCPUs (Intel Xeon).", "a search for a fragment's poses among spectators with the learned potential PET-MAD (162 atoms): 947 s on 16 vCPUs (AMD EPYC).", "r²SCAN+rVV10 single point on a slab in our DFT code, with a search for lower electronic states, 2 runs (148 to 162 atoms): 371 to 397 s each on 16 vCPUs (AMD EPYC).", "optB88-vdW single point on a slab in our DFT code, with a search for lower electronic states, 2 runs (148 to 162 atoms): 160 to 186 s each on 16 vCPUs (AMD EPYC, Intel Xeon).", "RPBE single point on a slab in our DFT code, with a search for lower electronic states, 2 runs (148 to 162 atoms): 97 to 120 s each on 16 vCPUs (AMD EPYC).", "rev-vdW-DF2 force constants of an adsorbate by finite differences in our DFT code, 3 runs (162 atoms): 1,324 to 2,399 s each on 16 vCPUs (AMD EPYC, Intel Xeon)."]}